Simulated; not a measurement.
{"stack_from_the_bottom_up": "W(110) | about 5 Å of melt-quenched TiN | W(110)", "subject": "The electrical resistance and the adhesion of a thin melt-quenched film between two conductors, as at the floor of a via in a chip's wiring.", "series": ["Conductors on both sides of about 5 Å of melt-quenched TiN (what changes is the conductor)", "Films of melt-quenched TiN between two crystals of W(110) (what changes is the film's thickness)"], "method": {"structure": "Plane-wave PAW r²SCAN in our DFT code, at 0 K, with a smooth cutoff centred on 510 eV and no spin–orbit coupling. The slab has 158 atoms and 85 Å², with vacuum beyond it and a dipole correction. Its crystals share one plane lattice, at which each bulk was relaxed along the normal. Each lead's outer planes keep that bulk's spacing, and the upper ones move as one block. The rest was relaxed with 10 k-points in the plane and 0.2 eV of Gaussian smearing, without spin.", "search": "The film's atoms were placed at random and heated to 4750 K between frozen leads, at a chosen density, on the learned potential PET-MAD-XS. It was cooled at once or within up to 7 ps (with every mass set to 40 u), and then briefly warmed to 700 K with the leads and its thickness free. Of 45 such quenches, PET-MAD picked the lowest that kept both leads whole and were nowhere much ordered, or else the least ordered. r²SCAN relaxed 3, which can order one further, and its lowest is given. So they're small samples of a very fast quench, chosen against order, and neither the film's lowest form nor a deposited film.", "resistance": "Landauer transmission at zero bias between two semi-infinite perfect crystals, from plane-wave PAW DFT in our DFT code, in r²SCAN, PBEsol, LAK (the meta-GGA of Lebeda, Aschebrock and Kümmel) and PBEsol+SOC (with spin–orbit coupling), all on one structure. The junction's potential comes from a slab of 278 atoms, with about 15 Å or more of each crystal, k-points that span 38 Å or more, a Gaussian smearing of 0.1 eV and no search for lower electronic states. Each crystal's potential comes from a bulk run of its own. The plane waves fade out smoothly around 510 eV in r²SCAN, 480 eV in PBEsol, 570 eV in LAK and 480 eV in PBEsol+SOC. The conductance per area, G, is averaged over the electrons' energies at 300 K, with the atoms at rest, and is summed over 62 inequivalent k-points in r²SCAN, on a fixed mesh of 12×10. With G₁ and G₂ the perfect crystals' ballistic conductances, the specific resistance is 1/G − (1/G₁ + 1/G₂)/2, a formula that takes the arriving electrons' directions to be randomised. 1 fΩ m² is 10⁻¹⁵ Ω m².", "adhesion": "The stack is parted at the weakest rigid cut that was found, which may run through the film, along one of its faces or just inside a lead. The rigid work of separation leaves each half's atoms as they were. The potentials ranked 76 partings, and r²SCAN their best 3. The relaxed work is the same cut's, and is lowered by any energy that the quenched film frees by rearranging, so that cut or another may relax to much less. The whole film is also parted rigidly from each lead, which strips off any of its light atoms that have bonded to that lead, and can leave one with no neighbour. Each half keeps the stack's plane lattice, and for the relaxed work was shaken and relaxed by r²SCAN, with no search for reconstructions. The energies are single points with 20 k-points and 0.15 eV of smearing, extrapolated to none, each with a search for lower electronic states, which tries other magnetic orders in r²SCAN only. PBEsol and RPBE use r²SCAN's structures, scaled evenly to their own mean volume of the two leads."}, "checks_and_errors": {"resistance": "This method missed its lab check. On sharp joins of 27 pairs of elemental metals, the main method differed from the resistances measured in cold, mostly sputtered multilayers by a factor of 1.8 on average, with 16 too high, and several off by over threefold. A magnet counted by a quarter of the sum of its two spins' resistances. Without the 4 pairs that mix most in those samples the mean factor was 1.6. Where two pairs' measurements differ by over 75%, it ordered them rightly 83% of the time. Through a layer of h-BN it was many orders of magnitude under the one measurement, whose transferred sheet may not have been in clean contact. We found no usable measurement for a conducting liner, a residue or a compound's join. As a second code, SIESTA with TBtrans repeated 88 of our smaller junctions in PBEsol, on the same structures and by the same formula. Of those, 53 had a liner or residue, and 81 were drawn at random. It gave no result on 2 more. It hadn't finished 2 more. Our DFT code's whole resistance differed from SIESTA's by a median 1.9%, and by at most 17%.", "adhesion": "Works of adhesion missed our lab check, on 12 similar pairs, nearly all with Cu. Clean cells at 0 K differed from the measurements, most of which were made hot, by 99% of their size on average (10 too high).", "our_tests_of_these_stacks": "In 12 stacks without a quenched film, longer leads with refined k-points moved the resistance by under 4%, but by 9% through graphene, and in eight denser k-points moved the work by under 1%. The other samples show how much the arrangement matters. No wider repeat or slower quench was tried.", "limits": "Each sample is one small periodic patch, whose atoms are at rest. Semilocal functionals can make an oxide or a nitride conduct too well."}, "layers_in_r²SCAN": {"lower W": {"crystal": "bcc", "surface_cells": 12, "principal_strains_in_the_plane_percent": [0.0, 0.0], "strain_along_the_normal_percent": 0.0}, "TiN": {"atoms": {"Ti": 19, "N": 19}, "atoms_per_nm2": 44.6, "range_of_their_heights_A": 4.83}, "upper W": {"crystal": "bcc", "surface_cells": 12, "principal_strains_in_the_plane_percent": [0.0, 0.0], "strain_along_the_normal_percent": 0.0, "least_angle_between_its_closest_rows_and_those_of_the_crystal_below_deg": 0}}, "resistance": {"by_method": {"r²SCAN": {"specific_resistance_fOhm_m2": 3.54, "conductance_per_fOhm_m2": 0.2087, "perfect_crystal's_ballistic_conductance_per_fOhm_m2": 0.801, "percent_of_channels_reflected": 74.0, "change_in_the_resistance_on_every_other_k_point_percent": 0.1}, "PBEsol": {"specific_resistance_fOhm_m2": 3.18, "conductance_per_fOhm_m2": 0.2322, "perfect_crystal's_ballistic_conductance_per_fOhm_m2": 0.889, "percent_of_channels_reflected": 73.9, "change_in_the_resistance_on_every_other_k_point_percent": 0.2}, "LAK": {"specific_resistance_fOhm_m2": 3.88, "conductance_per_fOhm_m2": 0.1885, "perfect_crystal's_ballistic_conductance_per_fOhm_m2": 0.7, "percent_of_channels_reflected": 73.1, "change_in_the_resistance_on_every_other_k_point_percent": 0.3}, "PBEsol+SOC": {"specific_resistance_fOhm_m2": 3.45, "conductance_per_fOhm_m2": 0.2085, "perfect_crystal's_ballistic_conductance_per_fOhm_m2": 0.742, "percent_of_channels_reflected": 71.9, "change_in_the_resistance_on_every_other_k_point_percent": -0.6}}, "range_across_methods_as_percent_of_their_mean": 19.7, "what_it_adds_to_a_via_of_10_by_10_nm_in_r²SCAN_ohm": 35.4}, "adhesion": {"the weakest cut": {"rigid_work_of_separation_J_m2": {"r²SCAN": 5.19, "PBEsol": 5.39, "RPBE": 4.37}, "relaxed_work_of_separation_J_m2": {"r²SCAN": 3.95, "PBEsol": 4.18, "RPBE": 3.26}, "where": "The cut leaves 3 N of the film below it and 19 Ti + 16 N above.", "work_functions_of_the_relaxed_faces_in_r²SCAN_eV": {"lower half": 5.05, "upper half": 4.15}}, "lower W | TiN": {"rigid_work_of_parting_the_whole_film_from_that_lead_J_m2": {"r²SCAN": 6.52, "PBEsol": 6.76, "RPBE": 5.6}}, "TiN | upper W": {"rigid_work_of_parting_the_whole_film_from_that_lead_J_m2": {"r²SCAN": 5.89, "PBEsol": 6.1, "RPBE": 5.04}}}, "other_samples": [{"r²SCAN_energy_over_the_given_form_J_m2": 0.115, "r²SCAN_specific_resistance_fOhm_m2": 3.07, "r²SCAN_rigid_work_of_separation_J_m2": 5.07, "r²SCAN_relaxed_work_of_separation_J_m2": 3.72, "notes": ["The film is disordered, apart from any layering.", "The cut leaves 14 Ti + 12 N of the film below it and 7 N + 5 Ti above.", "As the halves relaxed, 4 of the film's 38 atoms moved by over 0.5 Å, and the furthest went 0.7 Å."]}, {"r²SCAN_energy_over_the_given_form_J_m2": 0.235, "r²SCAN_specific_resistance_fOhm_m2": 3.07, "r²SCAN_rigid_work_of_separation_J_m2": 4.95, "r²SCAN_relaxed_work_of_separation_J_m2": 4.04, "notes": ["The film is disordered, apart from any layering.", "The cut leaves 2 N of the film below it and 19 Ti + 17 N above.", "As the halves relaxed, 1 of the film's 38 atoms moved by over 0.5 Å, and the furthest went 0.7 Å."]}], "with_copper_for_comparison": {"Cu(111) | about 5 Å of melt-quenched TiN | Cu(111)": {"specific_resistance_fOhm_m2": {"r²SCAN": 2.39, "PBEsol": 2.23, "LAK": 2.48}, "rigid_work_of_separation_J_m2": {"r²SCAN": 1.71, "PBEsol": 1.89, "RPBE": 1.11}, "notes": ["The cut parts the whole film cleanly from the upper lead."]}}, "bonds_and_charges_in_r²SCAN": {"TiN": {"its_atoms": {"N": {"atoms": 19, "mean_bader_charge_e": -1.67}, "Ti": {"atoms": 19, "mean_bader_charge_e": 1.57}}, "their_neighbours": {"N-N": {"shortest_A": 2.44}, "N-Ti": {"shortest_A": 1.9, "within_2.59_A": {"for_each_atom": 3.9, "mean_A": 2.1}}, "N-W": {"shortest_A": 1.99, "within_2.59_A": {"for_each_atom": 1.4, "mean_A": 2.12}}, "Ti-N": {"shortest_A": 1.9, "within_2.59_A": {"for_each_atom": 3.9, "mean_A": 2.1}}, "Ti-Ti": {"shortest_A": 2.69, "within_3.48_A": {"for_each_atom": 7.1, "mean_A": 3.02}}, "Ti-W": {"shortest_A": 2.63, "within_3.48_A": {"for_each_atom": 3.3, "mean_A": 3.0}}}, "the_leads'_atoms_that_it_touches_beyond_that_range": {"W": {"atoms": 24, "mean_bader_charge_e": 0.06}}}, "the leads' deeper relaxed planes": {"lower W": {"W": {"atoms": 24, "mean_bader_charge_e": 0.02}}, "upper W": {"W": {"atoms": 24, "mean_bader_charge_e": 0.01}}}, "net_bader_charge_e_per_nm2": {"lower W": 2.3, "TiN": -2.3, "upper W": 0.0}}, "notes": ["The film is disordered, apart from any layering: in its most ordered slice of 16 heavy atoms, the strongest Bragg peak off the normal has 0.71 of a lattice's amplitude, against 0.65 for random places.", "Of its 19 N atoms, the lower lead bonds to 5 and the upper to 5. So its formula is only what was put in, and its own metal has less N to itself than in bulk TiN.", "As the halves relaxed, 3 of the film's 38 atoms moved by over 0.5 Å, and the furthest went 1.4 Å.", "r²SCAN found moments of up to 0.9 μB in the upper half and 1.3 μB in the rigid upper half, counting the slab's far faces.", "PBEsol found moments of up to 0.6 μB in the upper half and 0.6 μB in the rigid upper half, counting the slab's far faces.", "RPBE found moments of up to 0.8 μB in the upper half and 0.8 μB in the rigid upper half, counting the slab's far faces."], "structure": {"about": "The relaxed slab. Its first 24 atoms and its next 24 are perfect crystal, which the lower and the upper lead continue.", "cell_A": [[8.9632, 0.0, 0.0], [-4.4816, 9.507, 0.0], [0.0, 0.0, 39.0]], "atoms_A": [["W", 4.482, 3.169, 8.741], ["W", 6.722, 1.584, 8.741], ["W", 0.0, 0.0, 8.741], ["W", -2.241, 7.922, 8.741], ["W", 0.0, 6.338, 8.741], ["W", 2.241, 4.753, 8.741], ["W", 2.241, 1.584, 8.741], ["W", 4.482, 0.0, 8.741], ["W", 2.241, 7.922, 8.741], ["W", 4.482, 6.338, 8.741], ["W", -2.241, 4.753, 8.741], ["W", 0.0, 3.169, 8.741], ["W", 4.482, 1.584, 6.5], ["W", 6.722, 0.0, 6.5], ["W", 4.482, 7.922, 6.5], ["W", -2.241, 6.338, 6.5], ["W", 0.0, 4.753, 6.5], ["W", 2.241, 3.169, 6.5], ["W", 2.241, 0.0, 6.5], ["W", 0.0, 7.922, 6.5], ["W", 2.241, 6.338, 6.5], ["W", 4.482, 4.753, 6.5], ["W", 6.722, 3.169, 6.5], ["W", 0.0, 1.584, 6.5], ["W", 2.721, 5.88, 29.441], ["W", 0.48, 7.464, 29.441], ["W", -1.761, 9.049, 29.441], ["W", 0.48, 1.126, 29.441], ["W", 7.202, 2.711, 29.441], ["W", 4.961, 4.295, 29.441], ["W", 4.961, 7.464, 29.441], ["W", 2.721, 9.049, 29.441], ["W", 4.961, 1.126, 29.441], ["W", 2.721, 2.711, 29.441], ["W", 0.48, 4.295, 29.441], ["W", -1.761, 5.88, 29.441], ["W", 2.721, 4.295, 31.681], ["W", 0.48, 5.88, 31.681], ["W", -1.761, 7.464, 31.681], ["W", -4.002, 9.049, 31.681], ["W", 7.202, 1.126, 31.681], ["W", 4.961, 2.711, 31.681], ["W", 4.961, 5.88, 31.681], ["W", 2.721, 7.464, 31.681], ["W", 0.48, 9.049, 31.681], ["W", 2.721, 1.126, 31.681], ["W", 0.48, 2.711, 31.681], ["W", -1.761, 4.295, 31.681], ["W", 4.454, 7.953, 15.264], ["W", -2.354, 6.394, 15.384], ["W", -0.087, 4.622, 15.534], ["W", 2.399, 3.218, 15.508], ["W", 4.509, 1.486, 15.573], ["W", 2.24, 9.484, 15.492], ["W", 2.268, 6.358, 15.505], ["W", 4.568, 4.798, 15.41], ["W", 6.653, 3.168, 15.396], ["W", 0.005, 1.626, 15.55], ["W", -2.214, 9.494, 15.483], ["W", 0.034, 7.779, 15.607], ["W", 4.456, 6.326, 13.18], ["W", -2.227, 4.748, 13.199], ["W", 0.011, 3.158, 13.222], ["W", 2.249, 1.587, 13.246], ["W", 4.489, 0.006, 13.28], ["W", 2.206, 7.923, 13.213], ["W", 2.225, 4.749, 13.242], ["W", 4.473, 3.155, 13.227], ["W", 6.728, 1.571, 13.231], ["W", 0.004, 0.023, 13.201], ["W", -2.225, 7.944, 13.207], ["W", -0.004, 6.341, 13.265], ["W", 4.477, 4.742, 10.978], ["W", 6.721, 3.166, 10.987], ["W", -0.002, 1.594, 10.973], ["W", 2.247, 0.013, 10.992], ["W", -0.003, 7.926, 10.991], ["W", 2.23, 6.335, 10.988], ["W", 2.243, 3.168, 10.991], ["W", 4.484, 1.579, 10.994], ["W", 6.72, 0.0, 10.99], ["W", 4.482, 7.925, 10.977], ["W", -2.238, 6.342, 10.985], ["W", 0.005, 4.754, 10.989], ["W", 7.197, 1.208, 22.667], ["W", 4.913, 2.71, 22.646], ["W", 2.822, 4.283, 22.934], ["W", 0.496, 5.812, 22.712], ["W", -1.754, 7.409, 22.495], ["W", -4.028, 9.083, 22.698], ["W", 0.57, 2.746, 22.786], ["W", -1.845, 4.276, 22.645], ["W", 4.839, 5.909, 22.876], ["W", 2.702, 7.469, 22.79], ["W", 0.515, 9.089, 22.549], ["W", 2.701, 1.129, 22.678], ["W", 2.702, 9.052, 24.958], ["W", 4.961, 1.118, 24.915], ["W", 2.731, 2.686, 25.001], ["W", 0.46, 4.294, 24.98], ["W", -1.758, 5.877, 24.939], ["W", 4.979, 7.49, 24.967], ["W", 0.476, 1.109, 24.954], ["W", 7.2, 2.697, 24.938], ["W", 4.992, 4.288, 24.997], ["W", 2.681, 5.901, 25.029], ["W", 0.442, 7.482, 24.923], ["W", -1.743, 9.042, 24.905], ["W", 2.718, 7.481, 27.197], ["W", 0.475, 9.052, 27.18], ["W", 2.724, 1.113, 27.196], ["W", 0.475, 2.707, 27.194], ["W", -1.758, 4.298, 27.199], ["W", 4.963, 5.884, 27.197], ["W", -3.997, 9.052, 27.193], ["W", 7.194, 1.128, 27.188], ["W", 4.965, 2.702, 27.193], ["W", 2.716, 4.294, 27.208], ["W", 0.466, 5.891, 27.202], ["W", -1.762, 7.471, 27.185], ["N", 5.646, 6.18, 18.782], ["N", -0.877, 6.224, 16.769], ["Ti", 5.308, 4.602, 20.25], ["Ti", 4.224, 3.286, 17.899], ["Ti", 1.453, 8.643, 17.989], ["Ti", -1.867, 7.515, 18.177], ["Ti", 3.746, 6.21, 18.107], ["Ti", -0.162, 4.011, 20.306], ["N", 1.963, 6.951, 19.159], ["N", 6.11, 3.248, 18.938], ["Ti", 0.163, 7.121, 20.304], ["Ti", -2.181, 4.849, 17.804], ["N", -3.104, 9.424, 19.058], ["N", 1.38, 4.316, 21.475], ["N", 0.62, 9.115, 20.312], ["Ti", 2.662, 5.773, 20.652], ["N", -0.613, 5.478, 19.155], ["N", 7.403, 0.489, 19.02], ["N", 3.594, 1.744, 19.09], ["Ti", 6.983, 1.88, 17.683], ["Ti", 2.605, 8.594, 20.419], ["N", 3.507, 4.514, 19.382], ["N", 3.065, 7.87, 16.836], ["N", 0.916, 2.679, 19.382], ["N", -1.654, 7.673, 20.356], ["Ti", 1.825, 1.721, 17.967], ["Ti", 0.775, 5.8, 17.866], ["N", 2.969, 4.83, 16.817], ["Ti", 5.36, 7.512, 20.351], ["Ti", 4.421, 9.12, 17.733], ["Ti", 2.645, 2.987, 20.427], ["N", -3.023, 8.006, 16.674], ["N", 0.793, 3.145, 16.718], ["Ti", 5.432, 1.6, 20.024], ["Ti", 0.113, 1.113, 20.305], ["N", -1.007, 2.624, 21.396], ["N", -2.691, 5.783, 21.501], ["Ti", 3.067, 0.105, 20.2]]}, "run_times": ["r²SCAN relaxation of a bulk crystal, in our DFT code (1 atoms): 4 s on 8 vCPUs (AMD EPYC).", "r²SCAN relaxation of the bulk crystals on their common plane lattice, in our DFT code (1 atoms): 7 s on 16 vCPUs (AMD EPYC).", "melting and quenching of the film with the learned potentials PET-MAD-XS and PET-MAD (158 atoms): 976 s on 16 vCPUs (AMD EPYC).", "r²SCAN relaxation of the stack, in our DFT code, 3 runs (158 atoms): 659 to 2,014 s each on 32 vCPUs (AMD EPYC, AMD EPYC 9755, Intel Xeon).", "r²SCAN single point, in our DFT code, 13 runs (72 to 158 atoms): 1,910 to 20,167 s each on 32 vCPUs (AMD EPYC, AMD EPYC 9755, Intel Xeon).", "search for the weakest rigid cut with the learned potentials PET-MAD-XS and PET-MAD, 3 runs (158 atoms): 92 to 156 s each on 16 vCPUs (AMD EPYC).", "r²SCAN single point, in our DFT code, 9 runs (60 to 63 atoms): 1,006 to 4,069 s each on 16 vCPUs (AMD EPYC, Intel Xeon).", "r²SCAN single point, in our DFT code, in which at least one calculation stopped for want of memory, 17 runs: 433 to 1,739 s each on 16 vCPUs (AMD EPYC, Intel Xeon).", "r²SCAN single point, in our DFT code, 10 runs (68 to 98 atoms): 70 to 250 s each on one H100.", "r²SCAN relaxation of one of the parted halves, in our DFT code, 6 runs (62 to 96 atoms): 170 to 513 s each on 16 vCPUs (AMD EPYC, Intel Xeon).", "PBEsol relaxation of a bulk crystal, in our DFT code (1 atoms): 8 s on 16 vCPUs (AMD EPYC).", "PBEsol single point, in our DFT code, 4 runs (60 to 63 atoms): 351 to 728 s each on 16 vCPUs (AMD EPYC, Intel Xeon).", "RPBE relaxation of a bulk crystal, in our DFT code (1 atoms): 7 s on 16 vCPUs (AMD EPYC).", "RPBE single point, in our DFT code, 4 runs (60 to 63 atoms): 594 to 746 s each on 16 vCPUs (AMD EPYC, Intel Xeon).", "r²SCAN relaxation of one of the parted halves, in our DFT code (95 atoms): 2,130 s on 32 vCPUs (Intel Xeon).", "PBEsol single point, in our DFT code, 3 runs (95 to 98 atoms): 43 to 71 s each on one H100.", "RPBE single point, in our DFT code, 2 runs (95 to 98 atoms): 36 to 45 s each on one H100.", "PBEsol single point, in our DFT code, 2 runs (95 to 158 atoms): 573 to 926 s each on 32 vCPUs (AMD EPYC).", "RPBE single point, in our DFT code, 3 runs (95 to 158 atoms): 1,303 to 2,268 s each on 32 vCPUs (AMD EPYC, Intel Xeon).", "r²SCAN transmission in our DFT code, in which at least one calculation stopped for want of memory, 3 runs (278 atoms): 610 to 1,163 s each on 32 vCPUs (AMD EPYC, Intel Xeon).", "r²SCAN transmission in our DFT code, 3 runs (278 atoms): 2,133 to 2,813 s each on 32 vCPUs (AMD EPYC, Intel Xeon).", "PBEsol transmission in our DFT code (278 atoms): 8,773 s on 32 vCPUs (Intel Xeon).", "LAK transmission in our DFT code, in which at least one calculation stopped for want of memory (278 atoms): 600 s on 32 vCPUs (AMD EPYC).", "LAK transmission in our DFT code (278 atoms): 3,690 s on 32 vCPUs (AMD EPYC).", "transmission in our DFT code, with no result as it ran out of memory: 151 s on one H100.", "PBEsol+SOC transmission in our DFT code, in which at least one calculation stopped for want of memory: 6 s on 32 vCPUs (Intel Xeon).", "PBEsol+SOC transmission in our DFT code (278 atoms): 1,481 s on one H100.", "r²SCAN relaxation of one of the parted halves, in our DFT code, 2 runs (86 to 96 atoms): 34 to 36 s each on one H100."]}